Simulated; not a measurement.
{"formula": "Cs4AuICl2", "space_group": "I4/mmm", "property": "effective masses", "method": {"name": "r²SCAN+rVV10 without spin–orbit coupling or phonons, as the bare bands' conductivity masses, averaged over each edge's carriers at 300 K", "program": "The DFT code and BoltzTraP2 26.3.1", "known_error": "In our tests against HSE06 with spin–orbit coupling, r²SCAN's mean masses were 8% off for the electrons of 12 semiconductors and 13% off for the holes of nine, which were mostly too light."}, "notes": ["A carrier's mass is the harmonic mean over directions.", "The distance to the next band is the least at one k-point, among the states within 0.1 eV of the edge.", "Spin–orbit coupling on its heavy atoms can change the masses markedly.", "Values are capped at 50 mₑ. A heavier mass is only rough, and the interpolation's noise can make it far too light.", "Coordinates of k are in the reciprocal axes of the conventional cell.", "The remaining notes are on the crystal's structure and ground state.", "In our tests on compounds of Rh, Ir, Pd, Pt or Au with oxygen or a halogen, the gap in r²SCAN+rVV10 was typically 30 to 50% narrower than HSE06's, which may itself be too wide.", "With spin–orbit coupling a gap in r²SCAN+rVV10 is usually too narrow, so it needn't be nearer the real one than the gap without."], "values": {"electron_mass_mₑ": 1.1, "electron_masses_by_direction_mₑ": {"in the ab plane": 0.74, "along c": "over 50"}, "electron_density_of_states_mass_mₑ": 6.2, "effective_density_of_conduction_states_at_300_K_per_cm3": 3.9e+20, "conduction_bottom_at": "zone-boundary point k = (0.5, 0.5, 0)", "distance_to_the_next_conduction_band_eV": 0.0, "hole_mass_mₑ": 1.1, "hole_masses_by_direction_mₑ": {"in the ab plane": 0.79, "along c": 3.3}, "hole_density_of_states_mass_mₑ": 1.7, "effective_density_of_valence_states_at_300_K_per_cm3": 5.3e+19, "valence_top_at": "zone-boundary point k = (0.5, 0.5, 0.5)", "distance_to_the_next_valence_band_eV": 1.01}, "structure": {"cell": {"a": 7.22, "c": 14.357}, "sites": [["Cs", "4c", 0, 0.5, 0], ["Cs", "4e", 0, 0, 0.2408], ["Au", "2a", 0, 0, 0], ["I", "2b", 0, 0, 0.5], ["Cl", "4d", 0, 0.5, 0.25]], "relaxed_in": "r²SCAN+rVV10", "starting_structure": "a calculated one from the Alexandria database"}, "ground_state": {"method": "r²SCAN+rVV10", "program": "dft", "energy_above_hull_meV_per_atom": 90, "magnetic_order": "none"}, "notes_on_the_results": {"notes": ["The conduction band comes within 0.02 eV of its bottom at the zone-boundary point k = (0.5, 0.5, 0.5) too.", "Electrons, whose edge lies at the zone-boundary point k = (0.5, 0.5, 0): 0.74 mₑ in the ab plane and 150 along c, with a harmonic mean of 1.11. Their band comes within 0.02 eV of that edge at the zone-boundary point k = (0.5, 0.5, 0.5), where the gap counts as direct. Their density-of-states mass, with all bands and valleys, is 6.23 mₑ. Two bands meet at the edge, to within 5 meV."]}, "run_times": {"this_property": ["r²SCAN+rVV10 single point with band energies, 2 runs (8 atoms, 32 k-points): 11 s (bands at 1 k-point) and 18 s (bands at 20 k-points) on 4 vCPUs (Intel Xeon).", "r²SCAN+rVV10 single point with band energies, 5 runs (8 atoms, 32 k-points): from 6 s (bands at 112 k-points) to 22 s (bands at 320 k-points) on 16 vCPUs, summing to 77 s.", "BoltzTraP2, band interpolation and Boltzmann transport (8 atoms, 4 bands, 612 irreducible k-points): 8 s on 4 vCPUs (AMD EPYC).", "Together these used 23 vCPU-minutes."]}}